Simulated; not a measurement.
{"material": "amorphous Si₅₀K₃₀P₂₀ oxide", "nominal_atomic_percent": {"K": 11.32, "O": 62.26, "P": 7.55, "Si": 18.87}, "how_its_cells_were_made": "The learned potential PET-MAD-S 1.6 cooled 6 melts of about 100 atoms (starting temperature 3200 to 4400 K) at 70 to 97 K/ps, with its pressure corrected to DFT's, to 45% of their starting temperature, and then to 300 K in a few ps. VASP, in r²SCAN+rVV10 without spin, then relaxed each glass's atoms and volume at 0 K. Springs kept the hot anions from pairing. So fast a quench leaves more disorder than a real glass has, and the composition may really crystallise or unmix.", "cell": "Number 1 of 6. One cell's values scatter about the glass's.", "atoms_in_the_cell": {"K": 11, "O": 61, "P": 7, "Si": 19}, "structure": {"method": "A learned potential's quench, last relaxed in r²SCAN+rVV10 by our DFT code.", "cubic_cell_side_angstrom": 11.462, "positions_angstrom": {"K": [[1.84, 2.5, 8.84], [8.11, 6.85, 2.52], [1.35, 8.79, 4.62], [10.71, 6.19, 8.26], [7.55, 4.78, 5.85], [6.76, 9.24, 6.24], [10.27, 10.4, 7.59], [4.07, 8.55, 2.42], [6.13, 3.06, 3.01], [10.08, 10.25, 2.93], [2.23, 9.32, 10.71]], "O": [[5.43, 3.66, 6.71], [11.33, 11.01, 5.19], [6.34, 5.19, 11.01], [7.71, 0.45, 10.22], [2.48, 3.34, 5.75], [11.24, 7.95, 2.63], [0.41, 11.29, 9.71], [0.54, 10.87, 0.78], [1.0, 3.0, 2.15], [4.24, 10.47, 0.39], [7.54, 2.19, 5.11], [2.02, 5.13, 7.54], [1.06, 1.69, 11.23], [4.41, 5.45, 8.74], [5.73, 7.53, 0.33], [10.26, 3.99, 6.14], [4.41, 1.45, 6.15], [9.71, 8.58, 9.24], [10.83, 3.37, 8.66], [6.51, 1.42, 7.35], [10.31, 3.4, 0.48], [7.26, 3.01, 9.93], [0.31, 1.91, 4.35], [1.4, 6.69, 0.92], [1.96, 0.8, 5.77], [6.14, 7.4, 9.12], [2.27, 3.97, 0.05], [9.0, 5.02, 10.4], [3.25, 7.42, 7.46], [3.44, 1.95, 3.79], [5.72, 5.53, 2.1], [8.22, 11.44, 6.25], [10.27, 5.88, 1.16], [2.23, 6.47, 9.8], [8.23, 7.58, 11.03], [9.76, 6.16, 4.71], [4.45, 2.16, 8.57], [2.58, 11.17, 3.0], [9.06, 9.86, 11.39], [10.11, 1.69, 2.35], [8.8, 2.2, 7.3], [6.86, 10.85, 1.03], [5.61, 6.6, 6.69], [3.71, 5.9, 0.26], [3.39, 5.84, 5.39], [0.32, 5.22, 10.65], [3.08, 1.73, 1.39], [7.12, 5.14, 8.51], [6.73, 9.53, 10.23], [10.19, 0.87, 11.29], [10.53, 4.05, 3.54], [8.78, 8.46, 4.56], [0.84, 5.29, 5.13], [8.03, 2.09, 0.78], [5.62, 1.43, 0.03], [11.28, 1.57, 6.74], [4.29, 8.36, 5.09], [10.74, 8.05, 11.45], [4.94, 0.57, 2.42], [10.83, 8.02, 6.08], [8.55, 7.11, 6.69]], "P": [[3.41, 0.86, 2.65], [0.22, 0.31, 11.11], [7.79, 1.4, 6.36], [5.19, 2.32, 7.3], [9.47, 7.58, 5.58], [9.49, 8.49, 10.69], [0.42, 0.88, 5.5]], "Si": [[5.32, 0.02, 0.86], [9.63, 2.01, 0.82], [10.75, 4.91, 4.9], [10.37, 4.88, 11.31], [5.28, 5.92, 0.64], [2.04, 5.63, 11.26], [6.64, 7.95, 10.54], [7.47, 4.61, 10.01], [2.98, 6.14, 8.43], [5.82, 6.08, 8.22], [2.2, 4.92, 5.93], [4.16, 7.15, 6.07], [7.61, 10.56, 11.08], [11.19, 2.68, 3.05], [3.1, 1.91, 5.38], [1.83, 2.65, 0.82], [10.29, 2.84, 7.31], [7.08, 1.78, 10.91], [11.33, 7.14, 1.32]]}}, "density": {"method": "The volume that VASP's r²SCAN+rVV10 gave after the learned potential's quench.", "known_error": "It was 4% from the measured density (root mean square) in 45 oxide glasses and dense films.", "g_per_cm3": 2.38}, "thermal_conductivity": {"method": "Calculated by the harmonic theory of Allen and Feldman, in r²SCAN+rVV10 without spin, by our plane-wave PAW DFT code. That relaxed the cell's atoms again at its volume, to 0.003 eV/Å, and found its force constants by perturbation theory, at 500 eV and Γ. They were interpolated to 4×4×4 wavevectors, with the long-ranged forces of the Born charges. A mode's diffusivity sums its couplings to the others by the heat flux, and we gave that sum's delta function a Gaussian's standard deviation of 1.4 meV, which is four spacings of the lower half of the modes. The modes have Bose–Einstein statistics, and the structure is frozen at every temperature. Anharmonicity, the long free paths of sound waves, any electrons' heat and a film's interfaces are left out.", "known_error": "It usually reads low, and it failed its check on films. For about 55 bulk oxide glasses at room temperature, it gave a median 0.8 of the measured value, and 0.65 to 1.1 for eight in ten. About a quarter of those were measured as diffusivities, which we multiplied by our own heat capacities. For 19 oxide and nitride films the median was 0.8 too, but that range was 0.5 to 1.6, and it predicted the changes between one laboratory's films no better than assuming none. In–Zn and In–Ga–Zn oxides read 0.45 to 0.75, and no oxide of Hf or Zr could be checked. Other temperatures are nearly unchecked, and the cold values can be much lower still, as Si₃N₄'s was at 100 K.", "at_300_k_w_per_m_k": 0.573, "along_x_y_and_z_at_300_k_w_per_m_k": [0.753, 0.53, 0.436], "by_temperature_w_per_m_k": {"100 K": 0.337, "150 K": 0.428, "200 K": 0.491, "250 K": 0.537, "300 K": 0.573, "400 K": 0.623, "500 K": 0.656, "600 K": 0.678}}, "dielectric_response": {"method": "Perturbation theory in r²SCAN+rVV10 by our DFT code, on a shifted 2×2×2 mesh, with the ions' part from the harmonic modes at Γ. One soft mode can dominate that part in a cell.", "known_error": "These weren't themselves checked against measurements. In 356 oxide cells both constants were a median 2% above those of a method in VASP, whose static constant erred by about 25% against measured oxides. That one was 1.6 to 1.8 times too high for five of nine films with much La or Zr, and only 0.4 to 0.6 of the four highest measured constants, those of Nb₂O₅, SrTa₂O₆, LaLuO₃ and a bismuth borate.", "electronic_dielectric_constant": 2.22, "static_dielectric_constant": 6.01, "mean_born_charges_e": {"K": 1.19, "O": -1.56, "P": 3.23, "Si": 3.14}}, "run_times": ["r²SCAN+rVV10 relaxation, perturbation theory with a field and Allen–Feldman sums in our DFT code (98 atoms): 449 s on 16 vCPUs (AMD EPYC)."]}